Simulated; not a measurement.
{"formula": "Sr3Mn2ScO9", "space_group": "P-3m1", "property": "magnetic ordering temperature, exchange couplings and magnons", "method": {"name": "r²SCAN linear response, with a classical Monte Carlo", "program": "The DFT code and UppASD 6.0.2"}, "notes": ["These values belong to the calculated collinear order, which may well not be the real one, and another order would have others.", "The spins are turned slightly, with all the electrons free to relax, and the energy is mapped on E = −Σ J e·e over pairs of unit vectors, so a positive J favours parallel spins.", "The response leaves out the U with which the crystal was relaxed.", "The model leaves out anisotropy, which can hold a collinear order against a small gain.", "The Curie–Weiss temperature is much rougher than an ordering temperature, and can have the wrong sign where couplings compete.", "A coupling's neighbours are the number of such pairs that an atom of its first site has, on average.", "An element's sites are numbered as they come in the structure.", "The remaining notes are on the crystal's structure and ground state.", "r²SCAN+U can choose the wrong magnetic order, or give one to a crystal that really has none."], "caution": "Some of these results are doubtful; see the notes after them.", "structure": {"cell": {"a": 5.504, "c": 6.763}, "sites": [["Sr", "1a", 0, 0, 0], ["Sr", "2d", "1/3", "2/3", 0.3268], ["Mn", "2d", "1/3", "2/3", 0.8339], ["Sc", "1b", 0, 0, 0.5], ["O", "3e", 0.5, 0, 0], ["O", "6i", 0.1743, 0.8257, 0.6782]], "relaxed_in": "r²SCAN+U (U = 1.7 eV on Mn)", "starting_structure": "a calculated one from the Alexandria database"}, "values": {"curie_temperature_K": null, "mean_field_temperature_K": null, "curie_weiss_temperature_K": -67, "model_keeps_the_order": false, "magnon_bandwidth_meV": null, "mean_spins_with_what_they_induce_μB": {"Mn": 3.49}, "chief_couplings": [{"pair": "Mn–Mn", "distance_Å": 3.89, "neighbours": 3, "J_meV": -6.81}, {"pair": "Mn–Mn", "distance_Å": 5.5, "neighbours": 6, "J_meV": -0.36}, {"pair": "Mn–Mn", "distance_Å": 5.52, "neighbours": 3, "J_meV": -1.58}, {"pair": "Mn–Mn", "distance_Å": 8.7, "neighbours": 6, "J_meV": 0.7}, {"pair": "Mn–Mn", "distance_Å": 8.72, "neighbours": 12, "J_meV": 0.24}]}, "ground_state": {"method": "r²SCAN+U", "program": "dft", "energy_above_hull_meV_per_atom": 17, "magnetic_order": "ferromagnetic"}, "notes_on_the_results": {"notes": ["An oxide or a halide without a gap is often a false metal, whose couplings can be far from the real crystal's.", "In this calculation it is a metal. The moments on O1 (0.26 μB) and O2 (0.14 μB) count as induced, and not as spins. Induced moments are by Hirshfeld's partitioning.", "All of one atom's couplings add up to: Mn −17.3 meV. The model fades them out between 12 and 24 Å, and each sum is of the faded ones, though the chief couplings are given whole.", "Cooled in UppASD, the model ends in a spiral or canted state, 19 meV per spin below this order. In that state the Mn–Mn pairs at 3.89 Å that are parallel in this order have a mean cosine of −0.91, and the Mn–Mn pairs at 5.52 Å that are parallel in this order have a mean cosine of −0.91.", "In a classical Monte Carlo (UppASD) the cooled state orders at 34 K, against 81 K in mean field. Since that state isn't the collinear order that was calculated, neither of its temperatures is given as a value. Couplings from small turns may not hold so far from the calculated order, so they suggest only that turning some spins would lower it. In one direction its order has next to no stiffness, since its layers or chains are hardly coupled or since couplings cancel, and a lone layer or chain of such spins never quite orders. So the Monte Carlo's figure is only an estimate: the temperature at which the order spreads across the finite sample that was simulated, or across one of its layers. Whether and where the real crystal orders would depend on its anisotropy and on quantum fluctuations, which are left out.", "The response is on a k-mesh of 486 points, with a smearing of 0.1 eV.", "A metal's distant couplings converge slowly. In our test on 142 metals of up to 16 atoms, by the force theorem, a k-mesh 1.5 times as fine, with the couplings faded out by 36 Å, changed the mean-field temperature by a median 1%. It changed those stiffnesses and magnon speeds that we would give as values by a median 3%, and one in ten by over 14%, and it reversed the order's stability against small turns in 9 of the metals.", "The remaining notes are on the crystal's structure and ground state.", "The Mn ions lie on a symmetry axis and, by a rough count from the net moment, may have their d level partly filled. Uniform strains that split it led to no clearly lower state, but no run started from a Jahn–Teller distortion that alternates from ion to ion. So r²SCAN+U could have missed a gap that needs such a distortion, or an order of the orbitals or charges.", "The ground state's Fermi level lies about 0.3 eV below a gap of about 1.5 eV, with 1 hole between them for every 15 atoms.", "The crystal comes out as a metal with its U, which suits insulators: a U favours moments, and an order of charges or orbitals that would open a gap can be missed."]}, "run_times": {"this_property": ["r²SCAN single point (15 atoms, 100 k-points, spin-polarised, light settings): 15 s on 4 vCPUs (AMD EPYC).", "r²SCAN single point with exchange couplings (15 atoms, 486 k-points, spin-polarised): 12 min on 4 vCPUs (Intel Xeon).", "UppASD, classical Heisenberg Monte Carlo temperature scan with the model's ground state (2 spins and 648 couplings per cell, supercells of some thousands of spins): 18 min on 2 vCPUs (AMD EPYC).", "Together these used 84 vCPU-minutes."]}}